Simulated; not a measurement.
{"material": "amorphous Zr₇₆Y₂₄ oxide", "nominal_atomic_percent": {"O": 65.28, "Y": 8.33, "Zr": 26.39}, "how_its_cells_were_made": "The learned potential PET-MAD-S 1.6 cooled 6 melts of about 98 atoms (starting temperature 3800 to 4300 K) at 84 to 840 K/ps, with its pressure corrected to DFT's, to 45% of their starting temperature, and then to 300 K in a few ps. VASP, in r²SCAN+rVV10 without spin, then relaxed each glass's atoms and volume at 0 K. Springs kept the hot anions from pairing. So fast a quench leaves more disorder than a real glass has, and the composition may really crystallise or unmix.", "cell": "Number 5 of 6. One cell's values scatter about the glass's.", "atoms_in_the_cell": {"O": 64, "Y": 8, "Zr": 26}, "structure": {"method": "A learned potential's quench, last relaxed in r²SCAN+rVV10 by our DFT code.", "cubic_cell_side_angstrom": 10.814, "positions_angstrom": {"O": [[5.47, 0.01, 7.73], [0.9, 6.62, 0.47], [10.26, 1.05, 0.9], [3.39, 8.03, 10.15], [1.38, 8.37, 2.25], [8.96, 6.25, 9.19], [3.71, 5.12, 10.1], [2.15, 10.48, 0.91], [10.46, 9.25, 7.12], [7.37, 9.2, 0.29], [2.54, 1.55, 5.85], [8.18, 8.31, 5.82], [8.02, 2.34, 4.66], [8.9, 6.4, 0.87], [6.11, 5.05, 6.35], [5.21, 5.93, 4.14], [0.87, 4.1, 6.18], [10.55, 3.87, 0.45], [10.6, 3.24, 3.83], [5.09, 1.48, 2.0], [6.3, 6.45, 1.03], [9.35, 10.71, 4.73], [1.9, 1.83, 8.56], [8.3, 2.88, 1.99], [4.28, 10.28, 4.65], [1.38, 4.48, 8.77], [0.12, 6.79, 5.94], [9.6, 3.8, 8.78], [6.27, 6.11, 9.08], [4.85, 0.24, 10.18], [3.33, 10.07, 7.07], [2.79, 4.14, 3.71], [4.52, 2.33, 7.65], [8.09, 5.57, 3.69], [5.55, 8.0, 6.14], [5.51, 8.48, 8.83], [3.61, 4.91, 7.43], [7.38, 0.34, 2.67], [1.76, 10.1, 9.31], [8.16, 8.48, 8.63], [6.64, 8.0, 3.58], [2.54, 2.63, 0.12], [6.81, 10.76, 5.59], [3.05, 7.5, 7.52], [10.48, 1.59, 6.46], [3.6, 6.0, 1.87], [9.28, 8.72, 3.1], [3.49, 7.97, 3.63], [7.49, 1.11, 10.49], [8.57, 5.81, 6.5], [10.32, 1.36, 9.3], [7.39, 2.52, 7.61], [2.79, 6.24, 5.3], [5.12, 2.99, 10.03], [10.36, 8.86, 0.12], [1.74, 9.42, 5.12], [7.71, 4.14, 10.57], [1.27, 1.07, 3.35], [5.07, 2.62, 4.84], [0.52, 6.87, 8.51], [4.82, 9.3, 1.76], [5.95, 4.03, 2.39], [8.04, 0.05, 7.93], [0.2, 6.26, 3.29]], "Y": [[10.57, 8.77, 4.92], [2.72, 10.14, 3.03], [9.76, 1.42, 3.03], [9.92, 5.03, 4.81], [4.11, 3.85, 1.16], [9.0, 10.3, 9.88], [1.25, 10.73, 7.12], [7.57, 4.65, 8.16]], "Zr": [[6.96, 6.54, 5.16], [8.45, 1.2, 6.27], [5.1, 7.38, 2.4], [7.64, 9.67, 4.04], [9.62, 7.41, 7.54], [0.28, 2.89, 7.89], [4.47, 0.92, 6.03], [6.8, 9.28, 7.3], [1.59, 8.63, 0.1], [3.58, 8.43, 5.67], [9.1, 2.64, 10.7], [10.24, 7.55, 1.82], [6.48, 2.29, 3.26], [3.93, 9.75, 8.99], [1.29, 1.11, 10.61], [1.68, 5.91, 7.1], [4.32, 6.58, 8.92], [1.58, 2.68, 4.47], [7.66, 4.85, 1.68], [10.7, 5.43, 10.03], [7.46, 7.29, 10.29], [6.1, 1.61, 8.92], [6.02, 10.72, 1.01], [4.44, 4.6, 5.41], [3.36, 3.36, 8.97], [2.26, 6.32, 3.27]]}}, "density": {"method": "The volume that VASP's r²SCAN+rVV10 gave after the learned potential's quench.", "known_error": "It was 4% from the measured density (root mean square) in 45 oxide glasses and dense films.", "g_per_cm3": 5.39}, "thermal_conductivity": {"method": "Calculated by the harmonic theory of Allen and Feldman, in r²SCAN+rVV10 without spin, by our plane-wave PAW DFT code. That relaxed the cell's atoms again at its volume, to 0.003 eV/Å, and found its force constants by perturbation theory, at 500 eV and Γ. They were interpolated to 4×4×4 wavevectors, with the long-ranged forces of the Born charges. A mode's diffusivity sums its couplings to the others by the heat flux, and we gave that sum's delta function a Gaussian's standard deviation of 1.1 meV, which is four spacings of the lower half of the modes. The modes have Bose–Einstein statistics, and the structure is frozen at every temperature. Anharmonicity, the long free paths of sound waves, any electrons' heat and a film's interfaces are left out.", "known_error": "It usually reads low, and it failed its check on films. For about 55 bulk oxide glasses at room temperature, it gave a median 0.8 of the measured value, and 0.65 to 1.1 for eight in ten. About a quarter of those were measured as diffusivities, which we multiplied by our own heat capacities. For 19 oxide and nitride films the median was 0.8 too, but that range was 0.5 to 1.6, and it predicted the changes between one laboratory's films no better than assuming none. In–Zn and In–Ga–Zn oxides read 0.45 to 0.75, and no oxide of Hf or Zr could be checked. Other temperatures are nearly unchecked, and the cold values can be much lower still, as Si₃N₄'s was at 100 K.", "at_300_k_w_per_m_k": 0.986, "along_x_y_and_z_at_300_k_w_per_m_k": [1.02, 0.997, 0.945], "by_temperature_w_per_m_k": {"100 K": 0.474, "150 K": 0.676, "200 K": 0.819, "250 K": 0.918, "300 K": 0.986, "400 K": 1.07, "500 K": 1.11, "600 K": 1.14}}, "dielectric_response": {"method": "Perturbation theory in r²SCAN+rVV10 by our DFT code, on a shifted 2×2×2 mesh, with the ions' part from the harmonic modes at Γ. One soft mode can dominate that part in a cell.", "known_error": "These weren't themselves checked against measurements. In 356 oxide cells both constants were a median 2% above those of a method in VASP, whose static constant erred by about 25% against measured oxides. That one was 1.6 to 1.8 times too high for five of nine films with much La or Zr, and only 0.4 to 0.6 of the four highest measured constants, those of Nb₂O₅, SrTa₂O₆, LaLuO₃ and a bismuth borate.", "electronic_dielectric_constant": 4.47, "static_dielectric_constant": 21.5, "mean_born_charges_e": {"O": -2.54, "Y": 3.99, "Zr": 5.02}}, "notes_on_the_results": {"remarks": ["4 of the 6 melts showed Bragg peaks at first, and ended amorphous only when cooled again, faster."]}, "run_times": ["r²SCAN+rVV10 relaxation, perturbation theory with a field and Allen–Feldman sums in our DFT code (98 atoms): 546 s on 16 vCPUs (AMD EPYC)."]}